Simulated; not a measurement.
{"formula": "Ir2PdAl8", "space_group": "Immm", "property": "Mössbauer parameters", "of": {"nucleus": "193Ir"}, "method": {"name": "r²SCAN", "program": "dft", "known_error": "These runs use's own PAW data, which differ from the ground state's."}, "notes": ["Spin–orbit coupling is left out, which can move the gradients at and beside Ir. In our tests it moved some heavy elements' by next to nothing, and Bi's in Bi₂Se₃ by over half."], "values": {"sites": {"Ir": {"isomer_shift_mm_per_s": 0.68, "quadrupole_splitting_mm_per_s": 1.68, "Vzz_1e21_V_per_m2": 10.9, "asymmetry": 0.04, "Vzz_axis": "along c"}}}, "structure": {"cell": {"a": 4.016, "b": 7.141, "c": 11.57}, "sites": [["Ir", "4i", 0, 0, 0.3105], ["Pd", "2a", 0, 0, 0], ["Al", "4h", 0, 0.1919, 0.5], ["Al", "4j", 0.5, 0, 0.1521], ["Al", "8l", 0, 0.2764, 0.1613]], "relaxed_in": "r²SCAN", "starting_structure": "a calculated one from the Alexandria database"}, "ground_state": {"method": "r²SCAN", "program": "dft", "energy_above_hull_meV_per_atom": 107, "magnetic_order": "none"}, "notes_on_the_results": {"notes": ["The parameters are for atoms at rest. Velocities are for the γ ray of 73 keV. The splitting has the sign of eQVzz, for the ground level's tabulated quadrupole moment Q of +751 mb (Stone, IAEA, INDC(NDS)-0833, 2021).", "At Ir, a coarser mesh of k-points changes the quadrupole splitting by 0.10 mm/s.", "By Löwdin's projections in the DFT code, Ir's d orbitals hold 8.21 electrons, and dxy + dx²−y² − (dxz + dyz)/2 − dz² is +0.05, with z along the axis of Vzz. These counts move charge from anions to cations, so they compare only between sites with like neighbours, and to about 0.03 electron. A positive imbalance makes Vzz more positive, but uneven p orbitals, which aren't counted, often outweigh it.", "The isomer shift is against Ir metal, from the density at the nucleus by a straight line that is fitted to the measured shifts of 7 sites. So few sites make the known error itself unsure, and five of them are complex ions, which we calculated in salts of our own choice."]}, "run_times": {"this_property": ["r²SCAN single point with electric field gradients (11 atoms, 1,152 k-points): 74 s on 4 vCPUs (Intel Xeon).", "r²SCAN single point with electric field gradients on a coarser k-mesh as a check (11 atoms, 540 k-points): 23 s on 4 vCPUs (Intel Xeon).", "r²SCAN single point (11 atoms, 540 k-points): 28 s on 4 vCPUs (Intel Xeon).", "Together these used 8.3 vCPU-minutes."]}}